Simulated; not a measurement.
{"series": "on bare Cu(111): M(C₅H₅)₂ dissociates at its bond to Cp", "what_changes": "the central atom M", "about": "These values are gathered from the members' own records, and the series may have further members that aren't given here. A pair of members is compared in the methods that have both. The methods disagree on it if two put it in opposite orders, each by more than any stated margin, and it's otherwise too close to tell if one is within that margin. Signs are counted likewise. A percentage is null where the mean size is within the margin. Agreement between methods doesn't show that they're right.", "quantities": [{"quantity": "the adsorption energy, in eV", "methods_and_checks": ["Plane-wave PAW DFT on slabs in the DFT code, with no zero-point terms. A learned potential proposed the structures, r²SCAN+rVV10 converged them, and any other method is a single point on those. This sort of step missed our check against measurements. Against 10 barriers from the gas to the dissociation of H₂, CH₄ and NH₃ on elemental metals, derived from experiments, r²SCAN+rVV10 was off by 0.34 eV on average (55% of their mean size), and too low in 9. Of 24 differences over 0.3 eV between those cases, r²SCAN+rVV10 had the right sign in 24, and was off by 0.26 eV (35%) on average. Most of the references are for a rigid face, where ours relaxes. That of H₂ on Ru is on the way in from the gas, where ours is a later saddle. No precursor was checked. RPBE has no dispersion term, so can put a state that dispersion binds, as it does a large adsorbed molecule, far too high. The methods' agreement is therefore also counted without it."], "members": [{"member": "Co", "note": "Its own record lists a doubt.", "r²SCAN+rVV10": -1.14, "rev-vdW-DF2": -1.07, "RPBE": 0.03}, {"member": "Ru", "note": "Its own record lists a doubt. Its path starts with one bond already parted, for which no saddle was located.", "r²SCAN+rVV10": -0.81, "rev-vdW-DF2": -0.57, "RPBE": 0.45}], "agreement": {"margin": 0.03, "all methods but RPBE": {"on_each_member's_sign": {"agree": 2, "disagree": 0}, "on_each_pair's_order": {"agree": 1, "disagree": 0}}, "all methods": {"on_each_member's_sign": {"agree": 0, "disagree": 1, "too_close_to_tell": 1}, "on_each_pair's_order": {"agree": 1, "disagree": 0}}, "rev-vdW-DF2 against r²SCAN+rVV10": {"on_each_member's_sign": {"agree": 2, "disagree": 0}, "on_each_pair's_order": {"agree": 1, "disagree": 0}, "mean_difference": 0.155, "mean_absolute_difference_as_percent_of_the_mean_size": 15.9, "mean_absolute_difference_in_changes_between_members_as_percent_of_their_mean_size": 51.5}, "RPBE against r²SCAN+rVV10": {"on_each_member's_sign": {"agree": 0, "disagree": 1, "too_close_to_tell": 1}, "on_each_pair's_order": {"agree": 1, "disagree": 0}, "mean_difference": 1.21, "mean_absolute_difference_as_percent_of_the_mean_size": 124.6, "mean_absolute_difference_in_changes_between_members_as_percent_of_their_mean_size": 27.3}}}, {"quantity": "the reaction energy, in eV", "methods_and_checks": ["Plane-wave PAW DFT on slabs in the DFT code, with no zero-point terms. A learned potential proposed the structures, r²SCAN+rVV10 converged them, and any other method is a single point on those. This sort of step missed our check against measurements. Against 10 barriers from the gas to the dissociation of H₂, CH₄ and NH₃ on elemental metals, derived from experiments, r²SCAN+rVV10 was off by 0.34 eV on average (55% of their mean size), and too low in 9. Of 24 differences over 0.3 eV between those cases, r²SCAN+rVV10 had the right sign in 24, and was off by 0.26 eV (35%) on average. Most of the references are for a rigid face, where ours relaxes. That of H₂ on Ru is on the way in from the gas, where ours is a later saddle. No precursor was checked. RPBE has no dispersion term, so can put a state that dispersion binds, as it does a large adsorbed molecule, far too high. The methods' agreement is therefore also counted without it."], "members": [{"member": "Co", "note": "Its own record lists a doubt.", "r²SCAN+rVV10": -1.71, "rev-vdW-DF2": -1.1, "RPBE": 0.75}, {"member": "Ru", "note": "Its own record lists a doubt.", "r²SCAN+rVV10": -0.65, "rev-vdW-DF2": -0.13, "RPBE": 1.83}], "agreement": {"margin": 0.03, "all methods but RPBE": {"on_each_member's_sign": {"agree": 2, "disagree": 0}, "on_each_pair's_order": {"agree": 1, "disagree": 0}}, "all methods": {"on_each_member's_sign": {"agree": 0, "disagree": 2}, "on_each_pair's_order": {"agree": 1, "disagree": 0}}, "rev-vdW-DF2 against r²SCAN+rVV10": {"on_each_member's_sign": {"agree": 2, "disagree": 0}, "on_each_pair's_order": {"agree": 1, "disagree": 0}, "mean_difference": 0.565, "mean_absolute_difference_as_percent_of_the_mean_size": 47.9, "mean_absolute_difference_in_changes_between_members_as_percent_of_their_mean_size": 8.5}, "RPBE against r²SCAN+rVV10": {"on_each_member's_sign": {"agree": 0, "disagree": 2}, "on_each_pair's_order": {"agree": 1, "disagree": 0}, "mean_difference": 2.47, "mean_absolute_difference_as_percent_of_the_mean_size": 209.3, "mean_absolute_difference_in_changes_between_members_as_percent_of_their_mean_size": 1.9}}}]}